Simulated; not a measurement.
{"formula": "Pd5B2", "space_group": "C2/c", "property": "plasma frequency and Fermi velocity", "method": {"name": "r²SCAN", "program": "The DFT code and BoltzTraP2 26.3.1", "known_error": "In our tests on 28 metals, its plasma frequencies missed the measured ones by 13% in the median and were mostly too high, most of all in the magnets Fe and FeSn, at 1.7 and 2.6 times the measured."}, "notes": ["BoltzTraP2 interpolated the bands from 894 irreducible k-points. The sums over the Fermi surface are at 300 K, without spin–orbit coupling. The plasma frequency is Drude's, unscreened. All electrons are taken to have one mean free path λ, which isn't calculated. Correlations that make electrons heavier are left out."], "values": {"plasma_frequency_eV": 4.2, "rms_fermi_velocity_1e5_m_per_s": 5.31, "resistivity_times_mean_free_path_1e-16_ohm_m2": 15.5, "lowest_plasma_frequency_eV": 3.8, "highest_plasma_frequency_eV": 4.41, "resistivity_times_mean_free_path_along_best_axis_1e-16_ohm_m2": 14.2, "resistivity_times_mean_free_path_along_worst_axis_1e-16_ohm_m2": 18.9}, "structure": {"cell": {"a": 12.864, "b": 4.961, "c": 5.492, "beta": 97.1}, "sites": [["Pd", "4e", 0, 0.0689, 0.25], ["Pd", "8f", 0.0961, 0.4089, 0.9193], ["Pd", "8f", 0.2121, 0.0709, 0.3149], ["B", "8f", 0.1145, 0.2015, 0.5782]], "relaxed_in": "r²SCAN", "starting_structure": "a measured one from the Crystallography Open Database"}, "ground_state": {"method": "r²SCAN", "program": "dft", "energy_above_hull_meV_per_atom": 8, "magnetic_order": "none"}, "notes_on_the_results": {"notes": ["The plasma frequency is 4.41 eV at 11° from the normal to the bc plane, 4.38 along b and 3.80 at 11° from c, with a root mean square of 4.20.", "The resistivity times λ is 14.2 × 10⁻¹⁶ Ω m² at 9° from the normal to the bc plane, 14.3 along b and 18.9 at 9° from c, with a harmonic mean of 15.5."]}, "run_times": {"this_property": ["r²SCAN single point with band energies, 5 runs (14 atoms, 240 k-points): from 22 s (bands at 119 k-points) to 57 s (bands at 894 k-points) on 16 vCPUs, summing to 2.7 min.", "BoltzTraP2, band interpolation and Boltzmann transport, 3 runs (14 atoms, 6 bands): from 4 s (119 irreducible k-points) to 6 s (894 irreducible k-points) on 4 vCPUs (AMD EPYC), summing to 14 s.", "Together these used 44 vCPU-minutes."]}}